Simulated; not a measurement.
{"formula": "AuTe2Cl", "space_group": "Cmcm", "property": "one free layer's structure and bands, and the energy to peel it off the crystal", "method": {"name": "r²SCAN+rVV10", "program": "dft", "known_error": "In our tests its exfoliation energies lay within the wide scatter of measurements for three crystals and 35% under the one measurement for a fourth, and of gapless layers only graphene has been compared, whose work function it put 0.3 eV too low."}, "notes": ["The layer's values leave out spin–orbit coupling.", "The shortest contact between the crystal's layers is Te–Cl.", "The layer was relaxed with about 14 Å of vacuum between its images, keeping its symmetry, and wasn't tested for distortions or unstable vibrations. Its cell is converged to about 0.3% by its stress, with any steps made between relaxations in fixed cells.", "The space group and the ground state are the bulk crystal's, as are the sizes of the errors in the later notes, though their warnings about the method hold for the layer too."], "caution": "Some of these results are doubtful; see the notes after them.", "values": {"exfoliation_energy_meV_per_Å2": 41.8, "exfoliation_energy_meV_per_atom": 186, "layer_band_gap_eV": 0.0, "layer_states_at_fermi_level_per_eV_per_atom": 0.07, "layer_band_overlap_eV": 0.12, "layer_work_function_eV": 4.77, "layer_magnetic_order": "none", "layer_thickness_between_outermost_nuclei_Å": 3.62, "layer_strain_when_freed_percent": {"least": -2.5, "greatest": -0.1}, "layer_spacing_in_the_crystal_Å": 5.99, "shortest_contact_between_layers_Å": 3.24}, "structure": {"free_layer": {"layer_group_in_its_standard_setting": "pmma", "cell": {"a": 4.044, "b": 8.588, "gamma": 90.0}, "columns": ["element", "x", "y", "height_Å"], "atoms": [["Au", 0.0, 0.25, -1.038], ["Au", 0.0, 0.75, 1.038], ["Te", 0.5, 0.0432, -1.32], ["Te", 0.5, 0.4568, -1.32], ["Te", 0.5, 0.5432, 1.32], ["Te", 0.5, 0.9568, 1.32], ["Cl", 0.0, 0.75, -1.812], ["Cl", 0.0, 0.25, 1.812]], "relaxed_in": "r²SCAN+rVV10"}, "bulk_crystal": {"cell": {"a": 4.046, "b": 11.982, "c": 8.804}, "sites": [["Au", "4c", 0, 0.088, 0.25], ["Te", "8f", 0, 0.3898, 0.551], ["Cl", "4c", 0, 0.8373, 0.25]], "relaxed_in": "r²SCAN+rVV10", "starting_structure": "a measured one from the Crystallography Open Database"}}, "ground_state": {"method": "r²SCAN+rVV10", "program": "dft", "energy_above_hull_meV_per_atom": 0, "magnetic_order": "none"}, "notes_on_the_results": {"notes": ["The layer's bands overlap only slightly, and the method makes gaps too narrow, so the real layer may have one.", "The remaining notes are on the crystal's structure and ground state.", "Learned potentials relaxed some other structures of this formula and put them higher, and DFT didn't calculate them, so one may still be lower."]}, "run_times": {"this_property": ["r²SCAN+rVV10 single point, 13 runs (8 atoms): from 21 s to 88 s (both of those: 1,078 k-points) on 16 vCPUs (Intel Xeon), summing to 9.7 min.", "r²SCAN+rVV10 single point, 2 runs (8 atoms, 98 k-points, cell with vacuum): 32 to 59 s each on 4 vCPUs (Intel Xeon).", "r²SCAN+rVV10 relaxation in a fixed cell, 5 runs (8 atoms, 98 k-points, cell with vacuum): from 54 s (4 steps) to 3.2 min (7 steps) on 16 vCPUs (Intel Xeon), summing to 8.2 min.", "r²SCAN+rVV10 single point with band energies, 2 runs (8 atoms, 98 k-points, cell with vacuum): 36 s (bands at 108 k-points) and 38 s (bands at 32 k-points) on 16 vCPUs (Intel Xeon).", "r²SCAN+rVV10 single point with band energies (8 atoms, 98 k-points, bands at 7 k-points, cell with vacuum): 43 s on 4 vCPUs (Intel Xeon).", "Together these used 5.2 vCPU-hours."]}}